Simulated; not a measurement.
{"film": "amorphous InGaZnO₄", "defect": "one added H", "method": "Plane-wave PAW DFT in VASP 6.6.1, with the potentials In_d, Ga_d_GW, Zn, O and H, at 450 eV, in a periodic amorphous cell of about 72 metal atoms, made self-consistent at the one k-point (¼, ¼, ¼). Each run begins with a rough one in PBEsol, which in a charged cell gives a BRMIX warning, as it starts from neutral atoms. Every run is a single point at a structure that r²SCAN relaxed in our DFT code, in a cell that a learned potential had quenched. A defect's structure is a minimum from a search about one site. It needn't be the lowest there, nor its charge the stable one. The cell has one defect for about 100 O, and a uniform background cancels any charge. Its O are matched to the perfect film's by the least movement, which also names any vacant site, and a distance from the defect is from the nearest of that site and its H. r²SCAN and LAK are meta-GGAs, and HSE06 is a screened hybrid. A quadrupole coupling, as NMR sees it, is C_Q = eQV_zz/h, where V_zz is the largest principal value in size of the electric field gradient at the nucleus, with the atoms at rest and no spin. η is that tensor's asymmetry, from 0 to 1, and near 1 the sign of C_Q means little. Q is 2.85783 for ²H, −25.58 for ¹⁷O, 772 for ¹¹⁵In, 107 for ⁷¹Ga and 122 for ⁶⁷Zn, in mb (Pyykkö, Mol. Phys. 116, 1328, 2018), the last good to 8%. The cores are frozen, so their polarisation is left out. The atoms described are any H, any hydroxyl's O, the nearest metal to any H on metal and, where electrons are trapped, the nearby metal or pair of metals whose spheres gain most s electrons in r²SCAN. Beside an H, those must also match the metals that hold the electrons in our DFT code. If that leaves no O or no metal, the most changed one is added, which is that within 4 Å whose 1s level the defect moves most, up or down. In, Ga and Zn count as bonded to O within 2.65, 2.35 and 2.5 Å, and to H within 2.45, 2.2 and 2.25, and H to O within 1.3.", "film's_making": "The film is modelled by 8 cubic, periodic and stoichiometric cells of 168 atoms, with no surface and no hydrogen of their own. A learned potential cooled each from a melt, at 10 K/ps from 1,900 to 700 K, at no pressure. r²SCAN relaxed the cells to zero pressure, though a cube keeps a shear stress of about 1 GPa, and aged them: it put a vacancy (neutral, and +2) or a proton at each O, or a hydride beside each metal atom, relaxed, undid that and relaxed again, and kept any form that was over 0.04 eV lower with no O–O or metal–metal bond. A wider search can still find lower ones. A sputtered or ALD film isn't made so, and its structure may differ.", "known_errors": "Against PySCF's r²SCAN with all electrons in 11 small molecules, the gradients at In, Ga and Zn were on average 10 to 12% too small with the usual potentials, and 2 to 4% with semicore ones, which free the next s and p shells. With either they were about 4% too small at O, and 3% too large at H. In four cells of amorphous InGaZnO₄, semicore potentials raised In's by 10%, Ga's by 9% and Zn's by 4%. No value here is corrected for that. In five defects' cells with the usual potentials, a cutoff of 600 eV or four k-points moved an element's in r²SCAN by under 1% on average. No larger cell was tried, and no second code has repeated a film.", "lab_check": "Against seven measured couplings of Zn, Ga and O in crystalline oxides and hydroxides, r²SCAN's median miss was 20%, which misses our bar of 15%, LAK's 20% and HSE06's 18%. r²SCAN's were 20 to 26% too small at three Ga, 43% at the one Zn, and up to 17% too large at three O. With semicore potentials, which we tried afterwards, its median miss was 18%. We found none at In or H, or in a film.", "series": "Quadrupole couplings: added H atoms in amorphous InGaZnO₄", "cell": {"name": "cell 2, site 100", "atoms_with_no_defect": "In24 Ga24 Zn24 O96", "side_Å": 12.93, "film's_density_g/cm³": 5.84}, "charge": "−1", "hydrogen_is": "H on metal", "atoms_within_4_Å_of_the_defect_or_described_below,_by_their_numbers_in_this_cell,_xyz_in_Å": "H 168: 0.00 0.00 0.00; In 1: -1.63 -0.57 0.09; Ga 36: 2.15 0.22 1.08; O 124: 1.87 1.50 -0.33; O 100: 1.13 -1.12 1.92; In 23: 0.00 2.25 -1.24; O 165: -1.16 2.28 0.46; O 156: -1.49 -1.06 -2.00; O 118: 0.67 0.97 -2.77; O 91: 1.23 1.40 2.36; O 144: 2.84 -1.01 -0.32; O 137: -2.10 0.13 2.30; In 7: -0.20 -0.11 3.13; In 18: 2.47 0.10 -2.03; O 167: 0.20 -3.28 -0.55; O 117: -2.30 -2.35 1.00; O 141: -3.41 0.53 -0.63; Ga 35: -0.41 -0.34 -3.60; Zn 59: -0.72 -2.86 -2.15; In 2: -0.04 3.28 1.91", "about_this_form": ["This form came from a search for H on metal, which usually isn't the lowest at this charge: in r²SCAN a hydroxyl beside a metal–metal bond is often lower."], "nuclei": [{"nucleus": "²H of atom 168", "is": "an H on metal", "neighbours_(and_how_many_O_each_metal_has)": "In at 1.73 Å (4 O); nearest O at 2.42 and 2.49 Å", "C_Q_MHz": {"r²SCAN": 0.064, "LAK": 0.067, "HSE06": 0.065}, "η": {"r²SCAN": 0.1, "LAK": 0.11, "HSE06": 0.1}}, {"nucleus": "¹⁷O of atom 165", "is": "the most changed O within 4 Å", "neighbours_(and_how_many_O_each_metal_has)": "In at 2.05 Å (5 O), In at 2.09 Å (6 O), In at 2.16 Å (6 O)", "from_the_defect_Å": 2.6, "in_the_perfect_film": "In at 2.10 Å (5 O), In at 2.22 Å (6 O), In at 2.24 Å (5 O), In at 2.39 Å (6 O)", "moved_from_there_Å": 0.49, "in_the_perfect_film_in_r²SCAN": {"C_Q_MHz": -2.32, "η": 0.62}, "C_Q_MHz": {"r²SCAN": 4.36, "LAK": 4.03, "HSE06": 4.6}, "η": {"r²SCAN": 0.27, "LAK": 0.28, "HSE06": 0.26}}, {"nucleus": "¹¹⁵In of atom 1", "is": "the nearest metal to an H on metal", "neighbours": "O at 2.11, 2.15, 2.21 and 2.37 Å; H at 1.73 Å; nearest metal Zn at 3.06 Å", "from_the_defect_Å": 1.73, "in_the_perfect_film": "O at 2.09, 2.10, 2.23, 2.24 and 2.25 Å; nearest metal Zn at 3.02 Å", "moved_from_there_Å": 0.28, "in_the_perfect_film_in_r²SCAN": {"C_Q_MHz": 304, "η": 0.31}, "C_Q_MHz": {"r²SCAN": -340, "LAK": -337, "HSE06": -356}, "η": {"r²SCAN": 0.6, "LAK": 0.59, "HSE06": 0.59}}], "other_atoms_within_4_Å": {"columns": "the atom (and its neighbours), its distance from the defect in Å, C_Q in MHz in the perfect film in r²SCAN, the same here in r²SCAN, LAK and HSE06, and η here in r²SCAN", "rows": ["Ga 36 (5 O) 2.42 10.2 18.5 18.7 18.9 0.47", "O 124 (In3Ga) 2.42 3.12 3.06 2.93 3.14 0.91", "O 100 (InGaZn) 2.49 3.28 4.58 4.28 4.82 0.67", "In 23 (5 O) 2.57 -164 -211 -209 -222 0.73", "O 156 (InGaZn2) 2.71 -2.79 1.83 1.68 1.92 0.89", "O 118 (In2GaZn) 3.01 2.47 2.35 2.24 2.47 0.27", "O 91 (In2Ga2) 3.01 2.03 2.01 1.96 2.02 0.20", "O 144 (In2Ga) 3.03 3.50 3.28 3.02 3.43 0.55", "O 137 (In2GaZn) 3.12 -2.51 -2.61 -2.47 2.75 0.99", "In 7 (5 O) 3.13 -189 -167 -164 -176 0.42", "In 18 (5 O) 3.20 184 168 166 180 0.84", "O 167 (In2Zn) 3.33 5.32 4.98 4.61 5.19 0.40", "O 117 (In2Zn) 3.44 4.65 3.47 3.21 3.72 0.50", "O 141 (In2GaZn) 3.51 -2.20 -2.15 -2.10 -2.19 0.67", "Ga 35 (5 O) 3.64 23.1 -21.7 -21.8 -22.5 0.88", "Zn 59 (4 O) 3.65 19.7 19.8 20.1 20.2 0.45", "In 2 (6 O) 3.80 73 -115 -114 -121 0.16"]}, "run_times": ["r²SCAN ground state, with core levels and field gradients, in VASP, 2 runs (168 to 169 atoms): 1,125 to 1,333 s each on 16 vCPUs (AMD EPYC).", "LAK ground state, with core levels and field gradients, in VASP (169 atoms): 831 s on 16 vCPUs (AMD EPYC).", "HSE06 ground state, with core levels and field gradients, in VASP (169 atoms): 3,100 s on 16 vCPUs (Intel Xeon)."]}